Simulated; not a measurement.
{"property": "migration barrier of a dopant or an impurity", "host": "WSe2", "host_structure": "bulk 2H", "guest": "Ag", "defect": "interstitial Ag", "charge": 1, "unpaired_electrons": 0, "choice_of_charge": "A rough first look in r²SCAN tried the charges +2, +1 and 0, and set aside +2, for which it had no lowest form that held its carriers. This one was taken as the lowest of the rest over part of the gap. It needn't be the stable one at a given Fermi level.", "definition": "The highest point of the lowest path that was found on which the guest can travel without end in at least one direction, counted from the defect's lowest form (a form is a relaxed local minimum), at a fixed charge and spin. As for diffusion in equilibrium, the path needn't pass through that form, though a guest that starts there has to get out of it first. The guest may take a host atom's site while that atom stays beside it (within 3.3 Å for the lowest form, unless the path has a lower one, and about 4.7 Å on the way, or 0.3 Å more in the larger cell). It leaves out the energy to form the defect, and any trapping at others.", "method": "Plane-wave PAW DFT in our DFT code, on the host's measured lattice (Schutte et al., 1987, doi:10.1016/0022-4596(87)90057-0), with the supercell fixed and all atoms free, but for one far atom in each layer, whose two coordinates along the layer were fixed to keep the layers in register. Forms were relaxed from many starts and joined by climbing-image elastic bands, in r²SCAN at 420 eV, in 72 sites with one mean-value k-point. The search then went on from its low forms and hops in 192 sites with one mean-value k-point. In all it took 85 relaxations and 41 bands in r²SCAN. r²SCAN's barrier is from single points on the deciding structures, at 520 eV with 2×2×2 k-points. HSE06's adds to each of those the change from r²SCAN to HSE06 in the 72-site cell, where both relaxed the forms and the bands. HSE06 had no search of its own. The barrier has no spin polarisation. Single points at 420 eV, with the searches' k-points, then tested the lowest form and the highest saddle against r²SCAN's triplet and, if that lay under 2.5 eV above, against a start with opposite spins. Warnings about magnetism can come from those. A charged cell has a uniform background, and no correction, which would nearly cancel in a barrier. There is no zero-point, thermal, spin–orbit or added dispersion term.", "known_errors": "Against measured barriers of interstitials, r²SCAN missed 13 in covalent semiconductors, mostly silicon, by 0.11 eV on average (at worst 0.75 too low); 5 of H, Li and He in TiO₂, SnO₂ and In₂O₃ by 0.42 eV on average (at worst 1.15 too low); and 10 loosely measured ones, most in nitrides, by 0.43 eV on average (at worst 1.15 too low). HSE06 did about as well. None was of a halogen or in HfO₂, ZrO₂ or Al₂O₃, and a measured barrier can include trapping or be along a harder direction. The search can miss a lower form or path. A second one, with other random starts and twice the effort, moved 3 of 97 barriers by over 0.1 eV. VASP, on the same structures, came within 0.02 eV of 18 r²SCAN barriers of closed-shell defects in hosts with a gap, on average, and 0.11 at worst.", "migration_barrier_eV": {"r2SCAN": 0.6, "HSE06": 0.52}, "r2SCAN_barrier_is_for_travel": "within the (0 0 1) plane", "directions": {"about": "These are r²SCAN's as relaxed, and those by extent count from form A. Directions and planes are in the conventional cell, and stand for their equivalents, which together may span more dimensions than one path does. All but the lowest had a lighter search, and so are upper bounds.", "r2SCAN_barriers_by_extent_of_travel_eV": {"within the (0 0 1) plane": 0.6}}, "path": {"about": "Structures and energies here are r²SCAN's as relaxed, before the final single points, and energies count from form A. A letter stands for all of a form's copies by symmetry, and a hop may be taken either way. Up to five of the lowest forms are listed, with those on the path. Other atoms than those named may lie well off their sites.", "forms": {"A": {"r2SCAN_energy_eV": 0.0, "is": "Ag between the sites. Nearest to the guest are 6 Se at 2.60 to 2.61 Å."}, "B": {"r2SCAN_energy_eV": 0.43, "is": "Ag between the sites. Nearest to the guest are 4 Se at 2.32 to 2.49 Å."}, "C": {"r2SCAN_energy_eV": 4.19, "is": "Ag on a site of Se, with a displaced Se atom 2.5 Å from it. Nearest to the guest are 1 Se at 2.47 Å, 3 W at 2.73 to 2.93 Å and 1 Se at 3.08 Å."}, "D": {"r2SCAN_energy_eV": 5.91, "is": "Ag between the sites. Nearest to the guest are 2 Se at 2.36 to 2.37 Å, 3 W at 2.62 to 2.79 Å and 2 Se at 2.75 to 2.77 Å."}}, "hops": [{"hop": 1, "between": ["A", "B"], "largest_moves": "Ag by 1.9 Å", "r2SCAN_energies_along_it_eV": [0.0, 0.24, 0.6, 0.5, 0.44], "is_the_highest": true}], "a_sequence_of_hops_that_repeats": [1, 1], "at_the_highest_saddle": "Nearest to the guest are 3 Se at 2.33 to 2.43 Å."}, "r2SCAN_as_relaxed_by_sites_in_the_supercell_eV": {"72": 0.65, "192": 0.6, "72, for the larger cell's form and saddle": 0.65}, "structures": {"about": "The cells are the host's measured ones. The atoms are those within 4.5 Å of the guest, in Å from it, as r²SCAN relaxed them. The saddle needn't lie beside the lowest form.", "space_group": "P6_3/mmc (194)", "conventional_cell_ang": [[3.282, 0.0, 0.0], [-1.641, 2.842, 0.0], [0.0, 0.0, 12.96]], "supercell_ang": [[13.128, 0.0, 0.0], [-6.564, 11.369, 0.0], [0.0, 0.0, 25.92]], "lowest_form": ["Ag 0.00 0.00 0.00", "Se 0.00 1.94 1.74", "Se 0.00 -1.94 -1.74", "Se 1.68 -0.97 1.74", "Se -1.68 0.97 -1.74", "Se 1.68 0.97 -1.74", "Se -1.68 -0.97 1.74", "W 1.65 0.95 3.37", "W -1.66 0.95 3.37", "W 1.65 -0.96 -3.37", "W 0.00 1.91 -3.37", "W -1.66 -0.96 -3.37", "W 0.00 -1.91 3.37", "Se 3.27 1.89 1.66", "Se -3.27 -1.89 -1.66", "Se -3.27 1.89 1.66", "Se 3.27 -1.89 -1.66", "Se 0.00 3.78 -1.66", "Se 0.00 -3.78 1.66"], "highest_saddle": ["Ag 0.00 0.00 0.00", "Se -0.69 0.40 2.19", "Se 1.18 1.40 -1.59", "Se -0.62 -1.72 -1.59", "Se -2.24 1.29 -1.48", "W -0.58 0.34 -3.15", "Se 0.97 -2.44 1.90", "Se 2.61 0.38 1.90", "Se 2.67 -1.54 -1.50", "Se -2.26 -2.45 1.90", "Se 0.99 3.19 1.90", "W -0.65 -1.58 3.65", "W 1.04 1.36 3.65", "W 1.08 -2.53 -3.20", "W 2.73 0.34 -3.20", "Se -3.91 0.38 1.89", "Se -2.28 3.20 1.89", "Se -0.59 4.14 -1.47", "Se -3.89 -1.56 -1.47"]}, "warnings_in_any_run_including_those_set_aside": {"cutoff_below_recommended": "The cutoff of 420 eV is below the recommended 500 eV.", "lost_moment": "An atom or the cell lost its initial magnetic moment.", "neb_end_point": "The last end point has a residual force of 0.0517 eV/Å, so the barrier from this end point is underestimated.", "barrier_in_doubt": "The path is highest at an end point, so it has no barrier, to the accuracy of force_tolerance.", "no_starting_moments": "The calculation may have missed a lower-energy magnetic state."}, "run_times": ["a first look at one charge, with several r²SCAN relaxations side by side, in our DFT code (73 atoms): 617 s on 16 vCPUs (AMD EPYC).", "a stretch of the search, which is many r²SCAN relaxations and elastic bands, in our DFT code, 2 runs (73 atoms): 3,374 to 6,103 s each on 16 vCPUs (AMD EPYC).", "r²SCAN single point, in our DFT code, 2 runs (73 atoms): 32 to 33 s each on 16 vCPUs (AMD EPYC).", "a stretch of the search, which is many r²SCAN relaxations and elastic bands, in our DFT code (193 atoms): 5,168 s on 32 vCPUs (AMD EPYC).", "r²SCAN single point, at the higher cutoff and on the finer mesh, in our DFT code, 2 runs (193 atoms): 565 to 637 s each on 16 vCPUs (AMD EPYC).", "relaxations in r²SCAN and then in HSE06, in our DFT code (73 atoms): 151 s on 16 vCPUs (AMD EPYC).", "elastic bands in r²SCAN and then in HSE06, with their ends' relaxations, in our DFT code (73 atoms): 596 s on 16 vCPUs (AMD EPYC).", "HSE06 single point, in our DFT code (73 atoms): 91 s on 16 vCPUs (AMD EPYC).", "r²SCAN single points that test a closed shell against spin-polarised states, in our DFT code (193 atoms): 587 s on 32 vCPUs (AMD EPYC).", "r²SCAN and HSE06 single points that test a closed shell against spin-polarised states, in our DFT code, 2 runs (73 atoms): 781 to 949 s each on 16 vCPUs (AMD EPYC)."]}